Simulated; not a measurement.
{"step": "Si–N + H₂ → Si–H + H–N", "site": "one of the stack's own Si–N bonds", "place": "0.0 Å into the amorphous SiO₂ from interface 2, Si(001) under nitrided SiO₂", "stack": "nitrided SiO₂ on Si(001)", "model": "The clean cell has 262 atoms and is 12.2 × 12.2 Å in the plane. It repeats 18 Å of Si and 12 Å of amorphous SiO₂, with no vacuum. In the plane the Si has r²SCAN's lattice constant (a = 5.444 Å). The film is one small, fully bonded network of about 2.3 g/cm³, which stands in for the glass. It has six N atoms near interface 1 and three near interface 2, but its band edges and permittivity are taken as the pure oxide's. The channel's atoms with one, two and three bonds to O or N number 4, 4 and 2 at interface 1, and 4, 6 and 1 at interface 2. The cell is one of 48 networks that were annealed by switching bonds under a model of springs, with five H atoms on chosen sorts of site. The learned potential PET-MAD relaxed the lowest, and r²SCAN chose among eight for a low energy, a clean gap, a small field in the channel and a usual density. The cell was aged until 47 anneals and pushes with PET-MAD proposed nothing that r²SCAN put 0.01 eV lower. r²SCAN then relaxed its atoms and its period. A real interface has many local structures, and this is only one.", "method": "Plane-wave PAW DFT in our DFT code, with waves that fade out about a cutoff of 510 eV and end at 561, the one k-point (¼, ¼, ¼) and 0.01 eV of Gaussian smearing. A model of springs sketched routes for this step, with its possible partners and the sides from which they meet. A learned potential followed those, and proposed 2 routes. The meta-GGA r²SCAN took a single point at each one's top, and relaxed the ends of the lowest 1, with all atoms free in a fixed lattice. It ran a climbing-image nudged elastic band of five inner images on 1 of them. The screened hybrid HSE06 then relaxed that route's ends and band again. The values in the double range-separated hybrid HISS are single points on HSE06's structures. The values in r²SCAN+rVV10 and the GGA RPBE are single points on r²SCAN's structures. The periodic images of each stage's fitted dipole are removed by this study's own model of layered dielectrics. Every functional's start, top and end were solved with a search for lower electronic states. This is one step at one site of one model, and another mechanism can be lower. The energies have no vibrations, tunnelling or temperature.", "known_errors": "Against 10 measured activation energies of H₂'s reaction with dangling bonds and of the H's loss, with zero-point terms, HSE06 was 0.35 eV off on average (16% of their size). That missed our marks, but beat predicting no change between like cases. The others' mean misses were: HISS 0.36 eV (17%), r²SCAN 0.39 eV (18%). At the Si and Ge of a channel, its barriers counted from H₂ in the gas were on average 0.33 eV too low (21%), and its energies to free an H atom 0.48 eV too high (18%). Some of the measured barriers count from H₂ dissolved in the oxide, which could move that first error by 0.1 eV (6%) either way. Those are all in Si, SiGe, SiC or SiO₂, and no other material's, passivant's or step's energy was checked. In 162 cases drawn at random, a wider search from another seed found a top over 0.1 eV lower in r²SCAN for 11, by up to 1.05 eV (65% of its barrier). In 124 cases, VASP's r²SCAN barrier on the same structures differed by 0.01 eV on average (0.9%).", "conventions": "The reaction energy is the end's less the start's. Each is this route's own local minimum, with the reactants or the products side by side, and their lowest form can lie well under it. Atoms keep their numbers in the clean stack, but for added ones and the site's own H, which follow those, and z runs across the layers. Each near atom is given in one periodic image, so a bond may cross the cell's edge. An IAO charge is an atom's charge in our DFT code's intrinsic atomic orbitals.", "bonds_in_HSE06": {"broken": ["Si3–N143", "H263–H264"], "formed": ["Si3–H263", "N143–H264"]}, "barrier_eV": {"HSE06": 1.67, "HISS": 1.87, "r²SCAN": 1.69, "r²SCAN+rVV10": 1.7, "RPBE": 1.53}, "reverse_barrier_eV": {"HSE06": 1.22, "HISS": 1.44, "r²SCAN": 1.11, "r²SCAN+rVV10": 1.09, "RPBE": 1.01}, "reaction_energy_eV": {"HSE06": 0.45, "HISS": 0.43, "r²SCAN": 0.58, "r²SCAN+rVV10": 0.61, "RPBE": 0.53}, "eV over the neutral site alone and H₂ in the gas": {"start": {"HSE06": 0.6, "HISS": 0.54, "r²SCAN": 0.53, "r²SCAN+rVV10": 0.43, "RPBE": 0.94}, "top": {"HSE06": 2.27, "HISS": 2.41, "r²SCAN": 2.23, "r²SCAN+rVV10": 2.13, "RPBE": 2.47}, "end": {"HSE06": 1.05, "HISS": 0.97, "r²SCAN": 1.12, "r²SCAN+rVV10": 1.04, "RPBE": 1.46}}, "agreement_of_the_functionals": {"spread_of_the_barrier": "0.34 eV, or 20% of HSE06's barrier", "all_give_the_reaction_energy_one_sign": true}, "paths": {"HSE06": {"distance_along_it_angstrom": [0.0, 0.32, 2.27, 3.45, 4.62, 5.12, 6.21], "uncorrected_energy_eV": [0.0, 0.01, 1.67, 0.72, 0.48, 0.5, 0.45], "lengths_angstrom": {"Si3–N143": [1.79, 1.79, 2.01, 2.86, 3.21, 3.22, 3.33], "Si3–H263": [3.21, 3.15, 1.68, 1.49, 1.46, 1.47, 1.46], "N143–H264": [2.34, 2.3, 1.25, 1.02, 1.01, 1.01, 1.02], "H263–H264": [0.74, 0.74, 1.05, 1.47, 1.71, 1.49, 2.02]}}, "r²SCAN": {"distance_along_it_angstrom": [0.0, 0.93, 1.83, 2.68, 3.88, 4.83, 5.93], "uncorrected_energy_eV": [0.0, 0.09, 0.48, 1.69, 0.83, 0.64, 0.58], "lengths_angstrom": {"Si3–N143": [1.79, 1.79, 1.82, 2.03, 2.89, 3.18, 3.35], "Si3–H263": [3.22, 2.85, 2.27, 1.68, 1.49, 1.46, 1.45], "N143–H264": [2.35, 2.26, 1.98, 1.25, 1.02, 1.02, 1.02], "H263–H264": [0.74, 0.74, 0.74, 1.06, 1.45, 1.6, 2.08]}}}, "hydrogen's_vibrations_in_r²SCAN": {"moving_atoms_with_all_others_held": ["H263", "H264"], "harmonic_modes_per_cm": {"start": [169, 274, 418, 563, 639, 4482], "top": ["1247i", 639, 1058, 1313, 1663, 1830], "end": [375, 521, 759, 1193, 2368, 3362], "H₂ in the gas": [4437]}, "zero_point_energy_to_add_eV": {"barrier": {"H": -0.003, "D": -0.002}, "top_over_H₂_in_the_gas": {"H": 0.13, "D": 0.09}, "reverse_barrier": {"H": -0.129, "D": -0.091}, "reaction_energy": {"H": 0.126, "D": 0.089}}}, "rates": {"about": "Estimates as (kT/h) exp(−barrier/kT), with any zero-point term above, and with no entropy or tunnelling. They are for atoms that already lie as at that end, so the supply of a reactant isn't in them. A barrier under 0.15 eV has none, nor has a path with no top between its ends, or an end that is held or that lies over a dip. The isotope ratio is from the harmonic partition functions of the modes above. An error of 0.1 eV is a factor of 18 at 125 °C, and of 6 at 400 °C.", "forward at 125 °C": {"log10_per_second": {"HSE06": -8.2, "HISS": -10.7, "r²SCAN": -8.4, "r²SCAN+rVV10": -8.6, "RPBE": -6.4}, "spread_in_decades": 4.3, "rate_over_that_with_D_for_every_moving_H": 2.0}, "forward at 400 °C": {"log10_per_second": {"HSE06": 0.7, "HISS": -0.8, "r²SCAN": 0.5, "r²SCAN+rVV10": 0.4, "RPBE": 1.7}, "spread_in_decades": 2.5, "rate_over_that_with_D_for_every_moving_H": 2.0}, "reverse at 125 °C": {"log10_per_second": {"HSE06": -0.9, "HISS": -3.7, "r²SCAN": 0.5, "r²SCAN+rVV10": 0.8, "RPBE": 1.8}, "spread_in_decades": 5.5, "rate_over_that_with_D_for_every_moving_H": 3.8}, "reverse at 400 °C": {"log10_per_second": {"HSE06": 5.0, "HISS": 3.3, "r²SCAN": 5.8, "r²SCAN+rVV10": 6.0, "RPBE": 6.6}, "spread_in_decades": 3.3, "rate_over_that_with_D_for_every_moving_H": 2.5}}, "electrons_in_HSE06": {"gap of Si, eV": 1.13, "start": {"iao_charges": {"H263": 0.0, "H264": 0.0, "Si3": 0.94, "N143": -1.08}}, "top": {"iao_charges": {"H263": -0.19, "H264": 0.25, "Si3": 0.9, "N143": -1.03}}, "end": {"iao_charges": {"H263": -0.12, "H264": 0.32, "Si3": 0.62, "N143": -1.04}}}, "ends_in_HSE06": {"start": [{"atom": "H263", "bonds_angstrom": {"H264": 0.738}}, {"atom": "H264", "bonds_angstrom": {"H263": 0.738}}, {"atom": "Si3", "bonds_angstrom": {"O262": 1.654, "N143": 1.785, "Si12": 2.36, "Si13": 2.361}, "bond_angles_degrees": [100.0, 104.1, 105.9, 108.0, 116.2, 123.2]}, {"atom": "N143", "bonds_angstrom": {"Si152": 1.746, "Si8": 1.772, "Si3": 1.785}, "bond_angles_degrees": [116.7, 116.7, 126.5]}], "end": [{"atom": "H263", "bonds_angstrom": {"Si3": 1.455}}, {"atom": "H264", "bonds_angstrom": {"N143": 1.015}}, {"atom": "Si3", "bonds_angstrom": {"H263": 1.455, "O262": 1.648, "Si12": 2.267, "Si13": 2.324}, "bond_angles_degrees": [96.7, 99.9, 108.1, 109.0, 119.0, 119.6]}, {"atom": "N143", "bonds_angstrom": {"H264": 1.015, "Si152": 1.698, "Si8": 1.725}, "bond_angles_degrees": [107.3, 107.7, 142.6]}]}, "near_atoms_in_HSE06_angstrom": {"start": {"H264": [-0.35, -1.14, -0.38], "H263": [-0.03, -1.62, 0.08], "N143": [-0.51, 1.1, 0.27], "Si3": [1.09, 1.23, 1.04], "Si8": [-2.0, 0.5, 1.01], "Si152": [-0.65, 1.74, -1.35], "O262": [2.23, 1.32, -0.15], "O197": [-0.39, 0.68, -2.56], "O203": [-1.67, -1.51, -2.25], "O216": [1.97, -2.27, 0.14], "O237": [-2.98, 0.06, -0.24], "Si20": [-1.75, -1.4, 2.44], "O236": [0.45, 2.88, -1.46], "Si12": [1.91, -0.35, 2.59], "O219": [2.31, -1.33, -2.37], "O213": [-1.66, -3.37, -0.36], "Si171": [-1.24, -0.43, -3.37], "O257": [-2.08, 2.39, -1.68], "Si164": [2.19, -2.63, -1.39], "Si13": [0.9, 3.12, 2.45], "Si161": [-2.11, -2.99, -1.85], "Si21": [0.08, -0.98, 3.88], "Si154": [3.5, 1.73, -1.07], "Si10": [-1.96, -3.42, 1.25], "O229": [0.96, -3.52, -1.89], "O135": [0.78, 4.3, 1.32]}, "top, those over 0.1 Å from the start": {"H264": [0.0, 0.0, 0.0], "H263": [0.86, -0.5, 0.34], "N143": [-0.65, 1.06, 0.13], "Si3": [1.15, 1.01, 1.01], "Si8": [-2.13, 0.51, 1.0], "Si152": [-0.73, 1.81, -1.46], "O197": [-0.4, 0.79, -2.67], "O203": [-1.57, -1.39, -2.15], "O216": [1.93, -2.38, 0.2], "O237": [-3.12, 0.04, -0.21], "Si12": [2.01, -0.38, 2.69], "O213": [-1.5, -3.25, -0.32], "O257": [-2.17, 2.43, -1.79], "Si13": [0.89, 3.0, 2.37], "Si161": [-2.03, -2.88, -1.78], "O135": [0.81, 4.2, 1.27]}, "end, those over 0.1 Å from the start": {"H264": [-0.59, -0.14, -0.53], "H263": [0.31, 0.71, 1.07], "N143": [-1.13, 0.7, -0.37], "Si3": [1.63, 1.22, 1.41], "Si8": [-2.27, 0.37, 0.89], "Si152": [-0.84, 1.74, -1.68], "O262": [2.49, 1.38, 0.01], "O197": [-0.47, 0.82, -2.97], "O203": [-1.66, -1.39, -2.3], "O216": [1.81, -2.12, 0.2], "O237": [-3.51, -0.28, 0.04], "O236": [0.41, 2.72, -1.42], "Si12": [2.18, -0.41, 2.88], "O219": [2.24, -1.21, -2.29], "O213": [-1.54, -3.13, -0.35], "Si171": [-1.32, -0.42, -3.55], "O257": [-2.14, 2.6, -2.05], "Si164": [2.1, -2.51, -1.33], "Si13": [1.04, 3.13, 2.59], "Si161": [-2.1, -2.86, -1.82], "Si154": [3.62, 1.78, -1.07], "Si10": [-1.88, -3.36, 1.25], "O229": [0.91, -3.41, -1.9], "O135": [0.81, 4.24, 1.4]}}, "run_times": ["r²SCAN relaxation in our DFT code (262 atoms): 54 s on 16 vCPUs (AMD EPYC).", "r²SCAN single point with a search for lower states in our DFT code, 4 runs (262 to 264 atoms): 115 to 281 s each on 16 vCPUs (AMD EPYC, AMD EPYC 9755).", "sketches of the reaction's routes from a model of springs: 3 s on 2 vCPUs (Intel Xeon).", "searches for saddles and their ends with a learned potential, and not DFT (264 atoms): 51 s on one shared H100.", "r²SCAN single point in our DFT code, 2 runs (264 atoms): 42 to 71 s each on 16 vCPUs (AMD EPYC, Intel Xeon).", "r²SCAN relaxation of a reaction's end in our DFT code, 2 runs (264 atoms): 139 to 180 s each on 16 vCPUs (Intel Xeon, Intel Xeon 6975P-C).", "r²SCAN elastic band in our DFT code (264 atoms): 2,307 s on 16 vCPUs (AMD EPYC 9755).", "HSE06 relaxation in our DFT code (262 atoms): 19 s on one H200.", "HSE06 single point with a search for lower states in our DFT code (262 atoms): 33 s on one H200.", "HSE06 relaxation of a reaction's end in our DFT code, 2 runs (264 atoms): 599 to 906 s each on 16 vCPUs (Intel Xeon).", "HSE06 elastic band in our DFT code (264 atoms): 2,621 s on 32 vCPUs (AMD EPYC).", "HSE06 single point with a search for lower states in our DFT code, 3 runs (264 atoms): 572 to 1,538 s each on 32 vCPUs (AMD EPYC, Intel Xeon).", "HISS single point with a search for lower states in our DFT code, 3 runs (264 atoms): 662 to 926 s each on 32 vCPUs (Intel Xeon).", "HISS single point with a search for lower states in our DFT code (262 atoms): 62 s on one H200.", "RPBE single point with a search for lower states in our DFT code, 4 runs (262 to 264 atoms): 77 to 403 s each on 16 vCPUs (AMD EPYC, AMD EPYC 9755, Intel Xeon).", "r²SCAN+rVV10 single point with a search for lower states in our DFT code, 4 runs (262 to 264 atoms): 92 to 290 s each on 16 vCPUs (AMD EPYC, AMD EPYC 9755, Intel Xeon).", "r²SCAN displacements of hydrogen in our DFT code, 3 runs (264 atoms): 238 to 420 s each on 16 vCPUs (AMD EPYC, Intel Xeon)."]}